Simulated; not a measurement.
{"material": "amorphous Si₈₄Ba₆B₅Y₅ oxynitride with 22% N", "nominal_atomic_percent": {"B": 1.85, "Ba": 2.22, "N": 13.86, "O": 49.14, "Si": 31.08, "Y": 1.85}, "how_its_cells_were_made": "The learned potential PET-MAD-S 1.6 cooled 6 melts of about 99 atoms (starting temperature 4300 to 4500 K) at 120 K/ps, with its pressure corrected to DFT's, to 45% of their starting temperature, and then to 300 K in a few ps. VASP, in r²SCAN+rVV10 without spin, then relaxed each glass's atoms and volume at 0 K. Springs kept the hot anions from pairing. So fast a quench leaves more disorder than a real glass has, and the composition may really crystallise or unmix.", "cell": "Number 3 of 6. One cell's values scatter about the glass's.", "atoms_in_the_cell": {"B": 2, "Ba": 2, "N": 14, "O": 49, "Si": 31, "Y": 2}, "structure": {"method": "A learned potential's quench, last relaxed in r²SCAN+rVV10 by our DFT code.", "cubic_cell_side_angstrom": 11.196, "positions_angstrom": {"B": [[4.5, 2.71, 5.25], [7.2, 5.5, 3.19]], "Ba": [[6.72, 11.07, 8.9], [6.99, 7.97, 11.19]], "N": [[1.46, 2.51, 7.43], [1.96, 10.05, 0.13], [1.13, 7.74, 0.94], [10.07, 8.51, 4.62], [3.29, 8.76, 7.54], [7.94, 1.39, 7.08], [4.56, 9.66, 9.93], [7.87, 10.14, 5.7], [0.05, 9.35, 9.79], [6.54, 5.48, 4.47], [10.85, 0.69, 0.19], [9.51, 3.4, 0.39], [1.57, 7.79, 5.43], [6.15, 1.48, 1.93]], "O": [[0.99, 10.55, 5.12], [0.12, 6.39, 3.74], [0.16, 4.88, 8.44], [6.67, 6.68, 2.56], [2.78, 3.91, 10.73], [10.99, 0.41, 2.94], [0.67, 1.97, 4.88], [5.98, 5.81, 7.06], [2.29, 4.95, 1.97], [8.1, 4.66, 2.63], [1.72, 9.16, 3.07], [5.4, 10.19, 6.52], [1.64, 4.39, 5.37], [8.45, 9.22, 9.4], [6.15, 8.25, 4.75], [10.05, 9.35, 7.27], [3.15, 0.26, 7.23], [11.18, 2.65, 9.67], [8.13, 3.38, 8.97], [3.22, 2.3, 5.4], [0.93, 2.9, 1.02], [7.73, 1.36, 4.3], [7.77, 4.02, 6.43], [1.48, 0.48, 9.27], [10.05, 3.03, 7.24], [6.88, 10.47, 0.38], [2.56, 7.76, 9.9], [10.51, 6.32, 6.32], [5.13, 2.79, 10.92], [8.69, 0.71, 1.81], [3.39, 9.79, 5.09], [5.08, 3.69, 6.01], [9.95, 9.61, 1.49], [9.9, 0.15, 5.39], [3.64, 2.03, 9.0], [4.57, 4.51, 8.88], [1.13, 7.2, 7.93], [3.35, 6.15, 7.07], [3.52, 2.67, 1.78], [3.8, 9.11, 1.38], [5.22, 2.12, 4.27], [9.96, 7.16, 8.81], [7.56, 1.67, 10.8], [5.9, 10.77, 3.96], [4.9, 7.12, 9.02], [4.14, 6.81, 3.81], [4.09, 0.51, 0.49], [7.39, 4.52, 0.06], [9.24, 6.29, 0.96]], "Si": [[2.36, 7.45, 6.95], [8.44, 2.92, 7.42], [11.05, 7.24, 5.1], [8.09, 3.19, 10.56], [6.39, 4.69, 5.96], [3.86, 8.4, 9.14], [0.67, 10.88, 10.42], [7.34, 0.68, 0.93], [4.67, 5.86, 8.0], [9.48, 9.57, 5.75], [4.73, 1.89, 1.05], [6.27, 1.13, 3.59], [1.27, 8.43, 10.6], [0.09, 0.54, 4.51], [3.78, 10.19, 0.09], [0.12, 3.27, 8.2], [2.41, 1.31, 8.23], [2.37, 3.65, 1.1], [4.02, 3.35, 9.86], [1.91, 9.31, 4.66], [8.69, 4.79, 1.09], [3.77, 10.1, 6.64], [6.31, 9.78, 5.18], [10.12, 11.18, 1.62], [10.98, 6.32, 7.87], [5.7, 6.91, 3.95], [1.74, 2.86, 5.75], [10.91, 2.45, 0.06], [2.16, 8.92, 1.55], [9.86, 8.81, 8.83], [8.25, 0.65, 5.67]], "Y": [[2.26, 5.75, 3.87], [10.42, 7.66, 2.17]]}}, "density": {"method": "The volume that VASP's r²SCAN+rVV10 gave after the learned potential's quench.", "known_error": "It was 4% from the measured density (root mean square) in 45 oxide glasses and dense films.", "g_per_cm3": 2.75}, "thermal_conductivity": {"method": "Calculated by the harmonic theory of Allen and Feldman, in r²SCAN+rVV10 without spin, by our plane-wave PAW DFT code. That relaxed the cell's atoms again at its volume, to 0.003 eV/Å, and found its force constants by perturbation theory, at 500 eV and Γ. They were interpolated to 4×4×4 wavevectors, with the long-ranged forces of the Born charges. A mode's diffusivity sums its couplings to the others by the heat flux, and we gave that sum's delta function a Gaussian's standard deviation of 1.5 meV, which is four spacings of the lower half of the modes. The modes have Bose–Einstein statistics, and the structure is frozen at every temperature. Anharmonicity, the long free paths of sound waves, any electrons' heat and a film's interfaces are left out.", "known_error": "It usually reads low, and it failed its check on films. For about 55 bulk oxide glasses at room temperature, it gave a median 0.8 of the measured value, and 0.65 to 1.1 for eight in ten. About a quarter of those were measured as diffusivities, which we multiplied by our own heat capacities. For 19 oxide and nitride films the median was 0.8 too, but that range was 0.5 to 1.6, and it predicted the changes between one laboratory's films no better than assuming none. In–Zn and In–Ga–Zn oxides read 0.45 to 0.75, and no oxide of Hf or Zr could be checked. Other temperatures are nearly unchecked, and the cold values can be much lower still, as Si₃N₄'s was at 100 K.", "at_300_k_w_per_m_k": 0.836, "along_x_y_and_z_at_300_k_w_per_m_k": [0.789, 0.867, 0.851], "by_temperature_w_per_m_k": {"100 K": 0.405, "150 K": 0.568, "200 K": 0.684, "250 K": 0.77, "300 K": 0.836, "400 K": 0.927, "500 K": 0.986, "600 K": 1.02}}, "dielectric_response": {"method": "Perturbation theory in r²SCAN+rVV10 by our DFT code, on a shifted 2×2×2 mesh, with the ions' part from the harmonic modes at Γ. One soft mode can dominate that part in a cell.", "known_error": "These weren't themselves checked against measurements. In 356 oxide cells both constants were a median 2% above those of a method in VASP, whose static constant erred by about 25% against measured oxides. That one was 1.6 to 1.8 times too high for five of nine films with much La or Zr, and only 0.4 to 0.6 of the four highest measured constants, those of Nb₂O₅, SrTa₂O₆, LaLuO₃ and a bismuth borate.", "electronic_dielectric_constant": 2.61, "static_dielectric_constant": 5.65, "mean_born_charges_e": {"B": 2.17, "Ba": 2.61, "N": -2.05, "O": -1.77, "Si": 3.19, "Y": 3.46}}, "run_times": ["r²SCAN+rVV10 relaxation, perturbation theory with a field and Allen–Feldman sums in our DFT code (100 atoms): 482 s on 16 vCPUs (AMD EPYC)."]}